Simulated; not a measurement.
{"formula": "Ca2BiFeO6", "space_group": "C2/m", "property": "orbital make-up of the electronic states", "method": {"name": "r²SCAN+U (U = 2.5 eV on Fe), with Löwdin's projections of the states", "program": "our DFT code", "known_error": "In our tests on eleven compounds of Cr to Ni, VASP's U, which acts on other orbitals than our DFT code's, gave the d states 1 to 9 points more of the valence edge, in one made the lowest empty state another band's, and moved the d states' centre up by up to 0.4 eV and the anion's p down by up to 0.6 in the five where those were compared, while another choice of orbitals often changes a share by 10 to 60% of itself."}, "notes": ["Our DFT code projects the states on free atoms' orbitals, made orthogonal by Löwdin's method, and our own script averages over energy, so counts and shares are approximate.", "A shell's centre is the mean energy of the middle 80% of its filled states, over all its element's atoms, and its marks are the means around their 10% and 90% points. Its count includes its share of the bonds, so a formally empty shell has one too.", "What a shell has below the lowest energy that is counted, as in the 2s bands of N, O and F, is left out, so its count can be short.", "Energies are from the valence-band top, and states are counted down to −12 eV, or −17 for Bi 6s. A shell may have gaps between its marks, so its centre is a mean and needn't be a level. Weight in a distant band can pull a mark far out, and the centre too.", "The U lowers the filled states of the shell that it acts on and raises the empty ones, so these figures depend on its size.", "The shares of the highest filled and the lowest empty state are means over any states that are degenerate with them. Those within 0.3 eV can differ, since a flatter band nearby can outweigh that state.", "The rest of the states lies in shells that aren't named, such as most elements' outer s, or in no orbital, as between the atoms. Most metals' empty p shells aren't projected on, so their neighbours' counts and shares take in part of that weight.", "The empty d shell of Ca is projected on for the shares, and not for the counts.", "The d shell of Ca is wide enough to take in part of the neighbours' states, so its weight in the filled states can be too high.", "These states are calculated without spin–orbit coupling, which would split Bi 6p.", "The remaining notes are on the crystal's structure and ground state.", "In our tests on oxides, the gap in r²SCAN with a U missed measured ones by 0.5 eV on average, and was about as often too wide as too narrow.", "r²SCAN+U can choose the wrong magnetic order, or give one to a crystal that really has none."], "structure": {"cell": {"a": 9.647, "b": 5.623, "c": 5.609, "beta": 124.72}, "sites": [["Ca", "4i", 0.2482, 0, 0.7254], ["Bi", "2a", 0, 0, 0], ["Fe", "2d", 0, 0.5, 0.5], ["O", "4i", 0.255, 0, 0.1455], ["O", "8j", 0.0616, 0.255, 0.3178]], "relaxed_in": "r²SCAN+U (U = 2.5 eV on Fe)", "starting_structure": "a calculated one from the Alexandria database"}, "values": {"filled_shells": {"Bi 6s": {"electrons_per_atom": 0.9, "centre_eV": -9.36, "lower_mark_eV": -9.6, "upper_mark_eV": -6.4}, "Bi 6p": {"electrons_per_atom": 1.1, "centre_eV": -4.52, "lower_mark_eV": -6.1, "upper_mark_eV": -2.4}, "Fe 3d": {"electrons_per_atom": 5.6, "centre_eV": -5.8, "lower_mark_eV": -6.8, "upper_mark_eV": -2.0}, "O 2p": {"electrons_per_atom": 5.2, "centre_eV": -2.38, "lower_mark_eV": -5.2, "upper_mark_eV": -1.0}}, "shares_within_0.3_eV_of_the_valence_band_top_percent": {"O 2p": 79, "Fe 3d": 15, "Ca 3d": 1, "the rest": 4}, "shares_within_0.3_eV_of_the_conduction_band_bottom_percent": {"Fe 3d": 38, "O 2p": 35, "Bi 6s": 21, "Ca 3d": 1, "the rest": 6}, "shares_of_the_highest_filled_state_percent": {"O 2p": 80, "Fe 3d": 16, "Ca 3d": 1, "the rest": 3}, "shares_of_the_lowest_empty_state_percent": {"Fe 3d": 39, "O 2p": 32, "Bi 6s": 22, "the rest": 5}}, "ground_state": {"method": "r²SCAN+U", "program": "our DFT code", "energy_above_hull_meV_per_atom": 19, "magnetic_order": "antiferromagnetic"}, "run_times": {"this_property": ["Our DFT code, r²SCAN+U single point with density of states, 2 runs (20 atoms, 100 k-points, 700-point k-mesh for the density of states, spin-polarised): 1.8 to 3.2 min each on 16 vCPUs (AMD EPYC).", "Of these, the runs added for the analysis of the shells (methods run: r²SCAN+U) used 29 vCPU-minutes.", "Of these, the runs added for the analysis of the band edges (methods run: r²SCAN+U) used 52 vCPU-minutes.", "A calculation may also rest on runs that weren't added for it."]}}